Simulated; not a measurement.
{"formula": "Mg3V5O4(BO3)4", "space_group": "P1", "property": "effective masses", "method": {"name": "r²SCAN+U without spin–orbit coupling or phonons, as the bare bands' conductivity masses, averaged over each edge's carriers at 300 K", "program": "The DFT code and BoltzTraP2 26.3.1"}, "notes": ["A carrier's mass is the harmonic mean over directions.", "The distance to the next band is the least at one k-point, among the states within 0.1 eV of the edge.", "The moments are held in their order, which a real crystal may have lost at 300 K. Another order, even of nearly the same energy, can halve or double a heavy mass.", "Values are capped at 50 mₑ. A heavier mass is only rough, and the interpolation's noise can make it far too light.", "These masses can depend strongly on the U, and with the same U two codes differed by a quarter in one of our tests. Real carriers in such a crystal may hop as small polarons, which are left out.", "The remaining notes are on the crystal's structure and ground state.", "In our tests on oxides, the gap in r²SCAN with a U missed measured ones by 0.5 eV on average, and was about as often too wide as too narrow.", "r²SCAN+U can choose the wrong magnetic order, or give one to a crystal that really has none.", "With a U, an order of the d orbitals can distort a crystal far more than it really does."], "caution": "Some of these results are doubtful; see the notes after them.", "values": {"electron_mass_mₑ": "over 50", "electron_masses_by_direction_mₑ": {"at 15° from a": "over 50", "at 13° from [111]": "over 50", "at 14° from [01−1]": "over 50"}, "electron_density_of_states_mass_mₑ": 23, "effective_density_of_conduction_states_at_300_K_per_cm3": 2.8e+21, "distance_to_the_next_conduction_band_of_its_spin_eV": 0.02, "hole_mass_mₑ": "over 50", "hole_masses_by_direction_mₑ": {"along a": "over 50", "at 15° from the normal to the ab plane": "over 50", "at 15° from b": "over 50"}, "hole_density_of_states_mass_mₑ": 20, "effective_density_of_valence_states_at_300_K_per_cm3": 2.3e+21, "distance_to_the_next_valence_band_of_its_spin_eV": 0.25}, "structure": {"cell": {"a": 3.096, "b": 9.244, "c": 9.44, "alpha": 90.31, "beta": 90.17, "gamma": 90.38}, "sites": [["Mg", "1a", 0, 0, 0], ["Mg", "1a", 0.032, 0.4952, 0.8783], ["Mg", "1a", 0.4986, 0.2062, 0.3787], ["V", "1a", 0.0015, 0.9788, 0.627], ["V", "1a", 0.0129, 0.482, 0.2521], ["V", "1a", 0.5083, 0.7218, 0.1261], ["V", "1a", 0.5242, 0.219, 0.7502], ["V", "1a", 0.5441, 0.7171, 0.4994], ["B", "1a", 0.0099, 0.9413, 0.3126], ["B", "1a", 0.0295, 0.4375, 0.5611], ["B", "1a", 0.5073, 0.2669, 0.0598], ["B", "1a", 0.5168, 0.7637, 0.8217], ["O", "1a", 0.0004, 0.863, 0.1856], ["O", "1a", 0.0342, 0.5918, 0.0768], ["O", "1a", 0.0357, 0.3631, 0.6892], ["O", "1a", 0.0403, 0.8623, 0.4386], ["O", "1a", 0.0484, 0.5836, 0.5596], ["O", "1a", 0.4876, 0.112, 0.5737], ["O", "1a", 0.4967, 0.3436, 0.1896], ["O", "1a", 0.4966, 0.8446, 0.9466], ["O", "1a", 0.5005, 0.1226, 0.0584], ["O", "1a", 0.5114, 0.8383, 0.6928], ["O", "1a", 0.5291, 0.3453, 0.9342], ["O", "1a", 0.5371, 0.6199, 0.8247], ["O", "1a", 0.5412, 0.6129, 0.3065], ["O", "1a", 0.9934, 0.0847, 0.3169], ["O", "1a", 0.9959, 0.093, 0.8049], ["O", "1a", 0.9997, 0.3604, 0.4343]], "relaxed_in": "r²SCAN+U (U = 1 eV on V)", "starting_structure": "a guess, made by putting other elements into another crystal's structure, and relaxing or resizing it with learned potentials"}, "ground_state": {"method": "r²SCAN+U", "program": "dft", "energy_above_hull_meV_per_atom": 7, "magnetic_order": "antiferromagnetic"}, "notes_on_the_results": {"notes": ["Electrons: 120 mₑ at 15° from a, 170 at 13° from [111] and 690 at 14° from [01−1], with a harmonic mean of 190. Their density-of-states mass, with all bands and valleys, is 23.4 mₑ. At the edge's own wavevector, the next band of its spin lies 0.04 eV higher. Among the states within 0.1 eV of the edge, that vertical distance falls to about 0.02 eV.", "Holes: 99 mₑ along a, 150 at 15° from the normal to the ab plane and 700 at 15° from b, with a harmonic mean of 170. Their density-of-states mass, with all bands and valleys, is 20.1 mₑ. At the edge's own wavevector, the next band of its spin lies 0.27 eV lower. Among the states within 0.1 eV of the edge, that vertical distance falls to about 0.25 eV.", "The gap of these bands, 0.61 eV, is well under HSE06's, 1.37, but HSE06 can overstate the gaps of such compounds, so either may be the nearer.", "The magnetic cell is twice as large as the crystal's primitive cell. That folds the bands, so the next band can be the same one, brought from another wavevector.", "The remaining notes are on the crystal's structure and ground state.", "The crystal's relaxation began in space group Pm with 28 atoms in the primitive cell, and didn't keep that symmetry.", "Against the structure on which the magnetic orders were first compared, the lowest one's relaxation shifts atoms by up to 0.11 Å."], "on_the_method": {"known_error": "We have no test on magnets or on bands as narrow as its electrons' and holes', whose masses depend strongly on the functional and the U, and whose real carriers often hop as small polarons."}}, "run_times": {"this_property": ["r²SCAN+U single point with band energies, 5 runs (56 atoms, 80 k-points, spin-polarised): from 1.8 min (bands at 2 k-points) to 10 min (bands at 320 k-points) on 16 vCPUs (AMD EPYC), summing to 27 min.", "BoltzTraP2, band interpolation and Boltzmann transport (56 atoms, 14 bands, 62 irreducible k-points): 5 s on 4 vCPUs (Intel Xeon).", "Together these used 7.1 vCPU-hours."]}}